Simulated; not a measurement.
{"formula": "CaPtP2O7", "space_group": "Imma", "property": "large polarons", "method": {"name": "r²SCAN, by Fröhlich's model and Feynman's solution of it, from the band masses, the Born charges and the vibrations at Γ", "program": "dft", "known_error": "In our tests on six simple semiconductors and halides, the electrons' coupling lay within 20% of the value that follows from measurements in five (listed by Devreese, arXiv:cond-mat/0004497) and was half of it in CuCl (whose measured phonon we took from memory), and holes, edges of d or f bands and compounds of Pb, Bi or Po weren't tested."}, "notes": ["Spin–orbit coupling is left out. Where an edge is made of the levels of Pt, other than s levels, it can change that carrier's mass severalfold, and the other values change with the mass.", "Masses are in electron masses, at the polar phonons' energy from each band edge, and α is the Fröhlich coupling. The model leaves out short-range forces, which can trap a carrier whatever its α.", "Here k is in the reciprocal vectors of the cell that is given."], "caution": "Some of these results are doubtful; see the notes after them.", "structure": {"cell": {"a": 5.938, "b": 12.95, "c": 7.252}, "sites": [["Ca", "4a", 0, 0, 0], ["Pt", "4c", 0.25, 0.25, 0.25], ["P", "8h", 0, 0.1392, 0.561], ["O", "4e", 0, 0.25, 0.6608], ["O", "8h", 0, 0.0574, 0.7037], ["O", "16j", 0.2178, 0.1361, 0.4434]], "relaxed_in": "r²SCAN", "starting_structure": "a guess, made by putting other elements into another crystal's structure, and relaxing or resizing it with learned potentials"}, "values": {"electron_frohlich_coupling": null, "electron_polaron_binding_meV": null, "electron_polaron_mass_m_e": null, "hole_frohlich_coupling": 4.04, "hole_polaron_binding_meV": 230, "hole_polaron_mass_m_e": null, "mean_longitudinal_polar_phonon_meV": 45}, "ground_state": {"method": "r²SCAN", "program": "dft", "energy_above_hull_meV_per_atom": 9, "magnetic_order": "none"}, "notes_on_the_results": {"notes": ["ε∞ is 3.55 and ε₀ is 9.36, and 1/ε∞ − 1/ε₀, as a mean over directions, is 0.170. The longitudinal polar modes that screen most lie between 16 and 155 meV. One mean stands for them only roughly.", "Electrons, at the zone-boundary point k = (0, 0.5, 0.5): the conductivity mass is 3.8, and α uses ⟨√m⟩² = 4.8. Summed over the polar modes, α is 7.04, and with a mean phonon of 46 meV the length √(ħ/2mω) is 4.1 Å. The polaron is bound by 380 meV, and its mass is 180. With the band's anisotropy, the coupling adds to the polaron's mass, to first order, as α = 9.81 would in a round band. By direction and band, the masses run from about 2.1 to 130 or more, so one mass stands for them only roughly. The polaron's binding and mass are unsure, since so strongly coupled a carrier may well trap itself and hop, which a large polaron's model doesn't describe. None of these numbers for the electrons counts as a value, since in some directions their band turns back short of the energy at which its mass is fitted, so that the fitted masses jump from one direction to the next.", "Holes, at the zone-boundary point k = (0, 1, 0): the conductivity mass is 0.46, and α uses ⟨√m⟩² = 2.0. Summed over the polar modes, α is 4.04, and with a mean phonon of 54 meV the length √(ħ/2mω) is 5.9 Å. The polaron is bound by 230 meV, and its mass is 8.6. With the band's anisotropy, the coupling adds to the polaron's mass, to first order, as α = 9.23 would in a round band. By direction and band, the masses run from about 0.15 to 130 or more, so one mass stands for them only roughly. The polaron's mass counts as no value, since at so strong a coupling it rises steeply with any error in α, and the carrier may trap itself. Many carriers would lie further from the edge than the band was followed, so the conductivity mass and the polaron's mass are rough. At the zone-boundary point k = (0, 0.5, 0.5) the valence bands are within 0.03 eV of this edge, which a parabola with that conductivity mass wouldn't be, so the holes' values are rough.", "Each band within 0.12 eV of an edge is calculated out to 0.4 Å⁻¹ from it, and interpolated smoothly between the calculated directions. The conductivity mass is from the carriers' mean squared speed in those bands, by Boltzmann's weights. Their kT is set to two fifths of the phonons' energy, so that a parabolic band's current would be carried at that energy.", "For the coupling and the range of masses, a band is taken as a parabola in each direction, which understates α and the polaron's mass where it flattens further out. Where it doesn't reach the phonons' energy, the parabola is fitted where it comes nearest to that, and is rough. In the coupling, a split-off band counts by its Boltzmann factor at 300 K, or is left out if it's over 0.04 eV away and flat in some direction. A polaron's mass is the conductivity mass times the factor that Feynman's whole solution gives for the ellipsoid that best fits its band.", "With so narrow a calculated gap, ε∞ and a light band's mass can be far off, and the polarons' values with them.", "The remaining notes are on the crystal's structure and ground state.", "The crystal's relaxation began in space group Pnma with 44 atoms in the primitive cell, and ended within 0.03 Å of the higher symmetry of space group Imma.", "In our tests on compounds of Rh, Ir, Pd, Pt or Au with oxygen or a halogen, so narrow a gap in r²SCAN was typically 45 to 65% narrower than HSE06's, which may itself be too wide."]}, "run_times": {"this_property": ["r²SCAN DFPT Γ-point phonons, permittivity and Born charges with their ground state (22 atoms, 135 k-points, 540-point k-mesh for the density and further k-points of its own for the field's response): 8.3 min on 16 vCPUs (Intel Xeon).", "r²SCAN single point with band energies, 2 runs (22 atoms, 96 k-points): 12 s (bands at 56 k-points) and 19 s (bands at 105 k-points) on 16 vCPUs (Intel Xeon).", "r²SCAN single point with band energies (22 atoms, 96 k-points, bands at 169 k-points): 2.5 min on 4 vCPUs (Intel Xeon).", "Together these used 2.5 vCPU-hours."]}}